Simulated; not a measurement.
{"series": "Substitutes for P, and its vacancy, at the 30° Shockley partial (Al core) in AlP", "what_changes": "the defect", "about": "These values are gathered from the members' own records, and the series may have further members that aren't given here. A pair of members is compared in the methods that have both. The methods disagree on it if two put it in opposite orders, each by more than any stated margin, and it's otherwise too close to tell if one is within that margin. Signs are counted likewise. A percentage is null where the mean size is within the margin. Agreement between methods doesn't show that they're right.", "quantities": [{"quantity": "the binding energy at the best place found, with the Fermi level at mid-gap unless a note says otherwise, in eV (positive for attraction)", "methods_and_checks": ["Plane-wave PAW DFT, on periodic arrays of dislocations 1 to 4 nm apart. r²SCAN relaxed the structures, and the other methods are single points. This kind of calculation missed its small check against measurements. In Si, r²SCAN binds neutral O 44% and neutral B 90% more strongly than measured, and neutral Au 53% more weakly, though measurements average over sites. A weaker check of sites, mostly against images of nitride alloys, passed with 9 of 10: in eight cases in GaN, AlN and diamond (four from one experiment) r²SCAN puts the solute on the observed side of the core, as its size alone would, and in GaN it picks the dislocation that gathers more Al, but not the one that gathers more Mg. Binding energies in other hosts, and the charge levels, are unchecked."], "members": [{"member": "vacancy", "note": "Its charge is +1 at the core and +1 in the perfect crystal. Its Fermi level is 55% of the way up the gap. In HSE06 the clean cell would itself take up charge at that Fermi level, so the neutral line isn't the true reference there. Its record lists other doubts.", "r²SCAN": 1.14, "HSE06": 1.13, "dielectric-dependent r²SCAN hybrid": 1.15}, {"member": "C", "note": "Its charge is +1 at the core and −1 in the perfect crystal. Its Fermi level is 55% of the way up the gap. In HSE06 the clean cell would itself take up charge at that Fermi level, so the neutral line isn't the true reference there. Its record lists other doubts.", "r²SCAN": 0.86, "HSE06": 0.98, "dielectric-dependent r²SCAN hybrid": 0.95}, {"member": "N", "note": "Its Fermi level is 55% of the way up the gap. In HSE06 the clean cell would itself take up charge at that Fermi level, so the neutral line isn't the true reference there.", "r²SCAN": 0.63, "HSE06": 0.64, "dielectric-dependent r²SCAN hybrid": 0.65}, {"member": "O", "note": "Its charge is +1 at the core and +1 in the perfect crystal. Its Fermi level is 55% of the way up the gap. In HSE06 the clean cell would itself take up charge at that Fermi level, so the neutral line isn't the true reference there. Its record lists other doubts.", "r²SCAN": 1.16, "HSE06": 1.15, "dielectric-dependent r²SCAN hybrid": 1.18}, {"member": "Al", "note": "Its Fermi level is 55% of the way up the gap. In HSE06 the clean cell would itself take up charge at that Fermi level, so the neutral line isn't the true reference there.", "r²SCAN": 1.55, "HSE06": 1.6, "dielectric-dependent r²SCAN hybrid": 1.56}, {"member": "Si", "note": "Its charge is +1 at the core and −1 in the perfect crystal. Its Fermi level is 55% of the way up the gap. In HSE06 the clean cell would itself take up charge at that Fermi level, so the neutral line isn't the true reference there. Its record lists other doubts.", "r²SCAN": 0.85, "HSE06": 0.96, "dielectric-dependent r²SCAN hybrid": 0.9}, {"member": "S", "note": "Its charge is +1 at the core and +1 in the perfect crystal. Its Fermi level is 55% of the way up the gap. In HSE06 the clean cell would itself take up charge at that Fermi level, so the neutral line isn't the true reference there. Its record lists other doubts."}, {"member": "Ga", "note": "Its Fermi level is 55% of the way up the gap. In HSE06 the clean cell would itself take up charge at that Fermi level, so the neutral line isn't the true reference there.", "r²SCAN": 1.65, "HSE06": 1.68, "dielectric-dependent r²SCAN hybrid": 1.67}, {"member": "Ge", "note": "Its charge is +1 at the core and −1 in the perfect crystal. Its Fermi level is 55% of the way up the gap. In HSE06 the clean cell would itself take up charge at that Fermi level, so the neutral line isn't the true reference there. Its record lists other doubts.", "r²SCAN": 0.91, "HSE06": 1.03, "dielectric-dependent r²SCAN hybrid": 0.96}, {"member": "As", "note": "Its charge is +1 at the core and 0 in the perfect crystal. Its Fermi level is 55% of the way up the gap. In HSE06 the clean cell would itself take up charge at that Fermi level, so the neutral line isn't the true reference there. Its record lists other doubts."}, {"member": "Se", "note": "Its charge is +1 at the core and +1 in the perfect crystal. Its Fermi level is 55% of the way up the gap. In HSE06 the clean cell would itself take up charge at that Fermi level, so the neutral line isn't the true reference there. Its record lists other doubts."}, {"member": "In", "note": "Its charge is +1 at the core and +1 in the perfect crystal. Its Fermi level is 55% of the way up the gap. In HSE06 the clean cell would itself take up charge at that Fermi level, so the neutral line isn't the true reference there. Its record lists other doubts.", "r²SCAN": 1.41, "HSE06": 1.43, "dielectric-dependent r²SCAN hybrid": 1.42}, {"member": "Sb", "note": "Its charge is +2 at the core and 0 in the perfect crystal. Its Fermi level is 55% of the way up the gap. In HSE06 the clean cell would itself take up charge at that Fermi level, so the neutral line isn't the true reference there. Its record lists other doubts.", "HSE06": 0.4}, {"member": "Te", "note": "Its charge is +1 at the core and +1 in the perfect crystal. Its Fermi level is 55% of the way up the gap. In HSE06 the clean cell would itself take up charge at that Fermi level, so the neutral line isn't the true reference there. Its record lists other doubts."}, {"member": "Bi", "note": "Its charge is +2 at the core and 0 in the perfect crystal. Its Fermi level is 55% of the way up the gap. In HSE06 the clean cell would itself take up charge at that Fermi level, so the neutral line isn't the true reference there. Its record lists other doubts.", "r²SCAN": 0.5, "HSE06": 0.6}]}]}